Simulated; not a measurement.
{"formula": "La2NbIr4Ge3", "space_group": "P-4m2", "property": "optical response and colour of a metal", "method": {"name": "r²SCAN", "program": "dft", "known_error": "In our tests on 21 metals, its reflectance near 633 nm missed the measured one by 4 percentage points in the median, but by 19 to 28 in copper, TiN and AuAl₂, and in an earlier test by 38 in VN."}, "notes": ["The spectrum is that of independent particles, without local fields or spin–orbit coupling. The free electrons' damping isn't calculated, but taken as 0.1 eV. The transitions between bands are smeared by 0.1 eV, and their lifetimes, which would smooth peaks and dips, are left out.", "A reflectance is a flat surface's at normal incidence, and the colour is that of its mirror reflection in daylight. They and ε are means over polarisations. The film is free-standing and has that mean ε, and the sunlight is AM1.5G. The sphere is far smaller than the wavelength, and a value for a range is a mean over photon energy. The dip is the lowest clear local minimum from 390 to 750 nm, and its place is only rough.", "r²SCAN misplaces the f levels of La, so the transitions from or to them are unreliable.", "The lowest plasmon is taken as the first energy at which ε₁ rises through zero with an ε₂ under 2, or under 5 if that zero is sharp. The strongest peak of energy loss can lie far higher. Over 8 eV ε₁ often grazes zero, so the plasmon can be many eV wide, and another zero could have counted. Its energy hasn't been tested against measurement."], "structure": {"cell": {"a": 4.238, "c": 10.61}, "sites": [["La", "2g", 0, 0.5, 0.2566], ["Nb", "1a", 0, 0, 0], ["Ir", "1c", 0.5, 0.5, 0.5], ["Ir", "1d", 0, 0, 0.5], ["Ir", "2g", 0, 0.5, 0.8623], ["Ge", "1b", 0.5, 0.5, 0], ["Ge", "2g", 0, 0.5, 0.626]], "relaxed_in": "r²SCAN", "starting_structure": "a calculated one from the Alexandria database"}, "values": {"unscreened_plasma_energy_of_free_electrons_eV": 2.26, "least_unscreened_plasma_energy_over_polarisations_eV": 1.35, "polarisation_of_plasmon_and_onset": "across c", "lowest_plasmon_eV": 15.45, "interband_onset_eV": null, "reflectance_percent": {"450 nm": 47, "550 nm": 44, "633 nm": 43, "650 nm": 42}, "permittivity_at_633_nm": {"ε1": 11, "ε2": 14}, "dip_in_reflectance": {"wavelength_nm": 660, "reflectance_percent": 42}, "interband_ε2": {"0.5 eV": 48, "0.75 eV": 35, "1 eV": 28, "1.25 eV": 20, "1.5 eV": 19, "2 eV": 15, "3 eV": 18, "5 eV": 11}, "colour_CIELAB": {"L*": 73, "a*": 0, "b*": -3, "C*": 3}, "sunlight_absorbed_by_an_opaque_piece_percent": 51, "daylight_through_a_10_nm_film_percent": 26, "width_of_hyperbolic_range_eV": 0.0, "absorption_of_a_small_sphere_in_water_um2_per_um3": {"400 to 700 nm": 10, "700 to 1350 nm": 5.6}, "mean_interband_ε2_from_800_to_2500_nm": 28}, "ground_state": {"method": "r²SCAN", "program": "dft", "energy_above_hull_meV_per_atom": 15, "magnetic_order": "none"}, "notes_on_the_results": {"notes": ["The free electrons' plasma energy is 2.26 eV (2.6 across c and 1.3 along c). The plasmon is given for light polarised across c, where the crystal conducts best. That polarisation's ε₁ first rises through zero at 0.98 eV, but with an ε₂ of 18 that is too damped to count as a plasmon. The lowest zero that is sharp, or has little loss, is the plasmon at 15.45 eV.", "Up to 8 eV, the mean ε₂ of the transitions between bands has a local peak of 19 at 2.6 eV. For light polarised across c, the ε₂ of the transitions between bands is already over 1 at 0.3 eV, the lowest energy that is looked at, so no onset is given. A clear window, in which it stays under 1 just above the plasmon, is looked for only where the plasmon lies under 5 eV.", "At 633 nm, depending on the polarisation, it reflects 45% across c and 38% along c, a contrast of 7 points.", "Between 0.5 and 5 eV, a small sphere of it in water absorbs with its most prominent peak at 1.78 eV, where its cross-section for each volume is 9.2 μm² per μm³ and ε is 0.08 + 11i for the polarisation that absorbs most. By 5 eV that cross-section has risen further, to 43. The sphere's plasmon needs ε₁ near −3.5 and a small ε₂.", "From 0.3 eV, the lowest energy that is looked at, to 0.97 eV, ε₁ is negative for one polarisation and positive for another, and that is the widest of several such stretches. But to count as hyperbolic it has to be larger in size than ε₂ in both, and no such range is 0.05 eV wide. Within that stretch it comes nearest at 0.30 eV, where ε is −22 + 79i across c and 40 + 90i along c."]}, "run_times": {"this_property": ["r²SCAN single point with independent-particle optics (10 atoms, 300 k-points, 75-point k-mesh for the optics, 179 bands, k·p interpolation between the k-points): 1.7 min on 4 vCPUs (AMD EPYC)."]}}